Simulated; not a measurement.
{"formula": "Sr2FeSbO6", "space_group": "I4/m", "property": "quasiparticle band gap", "method": {"name": "G₀W₀ from r²SCAN, without phonons or spin–orbit coupling, but for the values that name the coupling", "program": "VASP 6.6.1", "known_error": "In our tests on 16 magnetic insulators of 3d metals, G₀W₀ from r²SCAN missed the measured gap, mostly an optical one, by 0.35 eV on average and by 1.1 at worst, and was usually too narrow."}, "notes": ["The d orbitals of Fe are filled as in the ground state, but neither r²SCAN nor G₀W₀ has a U.", "Whether the gap is direct is judged in the zone of the magnetic cell, which is twice as large as the crystal's primitive cell and folds its bands.", "Excitations within a partly filled d shell can absorb light far below this gap.", "VASP gives the quasiparticle levels, in the ground state's magnetic order, and our own scripts extrapolate them in k-points and basis and interpolate them between k-points.", "The remaining notes are on the crystal's structure and ground state.", "r²SCAN+U can choose the wrong magnetic order, or give one to a crystal that really has none."], "caution": "Some of these results are doubtful; see the notes after them.", "structure": {"cell": {"a": 5.582, "c": 8.003}, "sites": [["Sr", "4d", 0, 0.5, 0.25], ["Fe", "2a", 0, 0, 0], ["Sb", "2b", 0, 0, 0.5], ["O", "4e", 0, 0, 0.2524], ["O", "8h", 0.2152, 0.2891, 0]], "relaxed_in": "r²SCAN+U (U = 2.5 eV on Fe)", "starting_structure": "a calculated one from the Open Quantum Materials Database"}, "values": {"band_gap_eV": 3.07, "gap_type": "direct, or nearly so", "least_direct_gap_eV": 3.07, "numerical_error_eV": 0.17, "band_gap_with_spin_orbit_eV": 3.08, "band_gap_in_r²SCAN_eV": 1.67, "quasiparticle_weight_at_valence_top": 0.73, "quasiparticle_weight_at_conduction_bottom": 0.65}, "ground_state": {"method": "r²SCAN+U", "program": "our DFT code", "energy_above_hull_meV_per_atom": 0, "band_gap_eV": 2.49, "band_gap_with_spin_orbit_eV": 2.48, "magnetic_order": "antiferromagnetic"}, "notes_on_the_results": {"notes": ["Other k-points, in another valley or along a flat band, lie so near an edge in energy that whether the gap is direct is too close to tell.", "By their charge within the atoms' spheres, the states at the top are 54% O p and 33% Fe d, and those at the bottom 83% Fe d. In these runs r²SCAN's own gap is 1.67 eV. The electrons' permittivity ε∞, in the RPA on r²SCAN's orbitals, is 4.9 on the finest mesh, and 4.3 on the one before. The quasiparticles' weights Z are 0.73 at the top and 0.65 at the bottom.", "Convergence: meshes of 2 and 8 k-points, with the screening and the empty bands cut off at 100 eV, put the two edge states 3.39 eV apart. Extrapolating the mesh changes that by 0.00 eV, and extrapolating the basis by −0.32 eV. These steps are numerical, and only their sum is G₀W₀'s gap. The basis's effect was found on a coarse mesh, in the chemical cell with parallel spins, with cutoffs of up to 400 eV, and carried to these states by a fit on their orbitals. The gap's numerical error is about ±0.17 eV, mostly from the basis.", "With spin–orbit coupling and the spins along c, the gap is 3.08 eV. The shifts are those of like states in self-consistent r²SCAN+U, at the edges' k-points and others near them in energy. That run has a U of 4 eV, starts from the collinear filling of the d orbitals, and tries no other."]}, "run_times": {"this_property": ["VASP, G₀W₀@r²SCAN quasiparticle energies with ground states in r²SCAN+U and r²SCAN, 4 runs (spin-polarised): from 4.5 min (10 atoms, 4 k-points, 336 bands, 100 eV screening cutoff) to 22 min (20 atoms, 2×2×2 k-mesh, 656 bands, 100 eV screening cutoff) on 16 vCPUs (AMD EPYC), summing to 50 min.", "VASP, G₀W₀@r²SCAN quasiparticle energies with ground states in r²SCAN+U and r²SCAN (10 atoms, 4 k-points, 2,304 bands, 400 eV screening cutoff, spin-polarised): 43 min on 32 vCPUs (AMD EPYC).", "VASP, r²SCAN+U band energies with and without spin–orbit coupling, including ground states in r²SCAN+U and r²SCAN (20 atoms, 2 k-points, spin-polarised): 15 min on 16 vCPUs (Intel Xeon).", "Together these used 40 vCPU-hours."]}}